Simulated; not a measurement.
{"formula": "Sc2(CN2)3", "space_group": "C2/m", "property": "spin–orbit splittings at the band edges", "method": {"name": "r²SCAN with spin–orbit coupling", "program": "dft", "known_error": "In our tests on 11 semiconductors with no atom heavier than tellurium, r²SCAN's split-off energies were typically 5% under the measured ones (in Carrier and Wei, arXiv:cond-mat/0403409), while its gaps are usually too narrow, and its spin splittings have had only one test against measurement (Sakano et al., arXiv:1205.3005)."}, "notes": ["The bands, and so the gap, were made self-consistent with spin–orbit coupling, with no atom moved.", "The crystal has an inversion, which with time reversal keeps every level twofold, so no band's spins are split.", "Coordinates of k are in the reciprocal axes of the conventional cell.", "The remaining notes are on the crystal's structure and ground state.", "The gap in r²SCAN is typically 20 to 30% too narrow, by our tests."], "values": {"r²SCAN_gap_without_the_coupling_eV": 2.06, "r²SCAN_gap_with_the_coupling_eV": 2.06, "valence_top_at": "zone-boundary point k = (1, 0, 0)", "conduction_bottom_at": "near k = (0.98, 0.46, 0)", "valence_spin_splitting_meV": 0, "valence_spin_splitting_coefficient_α_eV_Å": 0, "conduction_spin_splitting_meV": 0, "conduction_spin_splitting_coefficient_α_eV_Å": 0}, "structure": {"cell": {"a": 13.624, "b": 3.507, "c": 5.061, "beta": 95.84}, "sites": [["Sc", "4i", 0.1331, 0, 0.5651], ["C", "2a", 0, 0, 0], ["C", "4i", 0.3287, 0, 0.9074], ["N", "4i", 0.0131, 0, 0.2424], ["N", "4i", 0.3087, 0, 0.6628], ["N", "4i", 0.3449, 0, 0.1455]], "relaxed_in": "r²SCAN", "starting_structure": "a calculated one from the Alexandria database"}, "ground_state": {"method": "r²SCAN", "program": "dft", "energy_above_hull_meV_per_atom": 66, "magnetic_order": "none"}, "notes_on_the_results": {"notes": ["Without the coupling, neither edge is a threefold level that lies clear of the other bands, so no split-off energy is given.", "The remaining notes are on the crystal's structure and ground state.", "The crystal lies 66 meV per atom above another structure of this formula, one from the Materials Project in space group R-3c."]}, "run_times": {"this_property": ["r²SCAN+SOC single point with band energies (11 atoms, 80 k-points, with a search for the band edges over many further k-points): 7 s on 16 vCPUs (AMD EPYC)."]}}